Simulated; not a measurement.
{"formula": "RaPuF6", "space_group": "R-3m", "property": "magnetic ground state among collinear orders", "method": {"name": "r²SCAN", "program": "dft", "known_error": "On compounds of Ce, Yb and the actinides in our tests, it told rightly whether a magnet has a net moment or is an antiferromagnet in 29 of 41, and gave moments to 30 of 43 that have no magnetic order."}, "notes": ["The moments are spins alone, and a site's is that within a sphere whose radius is about 0.4 of its atom's shortest bond.", "The values with spin–orbit coupling rest on a further run, with no atom moved and the spins started along c. All the others leave it out. A small change in an actinide's spin doesn't show that the coupling matters little.", "Nearly all the compounds of Ra from which the hull is built are copies of like elements' compounds, so a missing competing phase is likelier than usual.", "A partly filled 5f shell has several states in r²SCAN, and a calculation can end in one that is up to 0.1 eV per atom above the lowest, with another gap and another ranking of the magnetic orders.", "The moments on plutonium are the spins alone, without the orbital moment, which opposes the spin and is usually as large or larger. The real moments on plutonium, and their order, may be quite different, or they may vanish.", "r²SCAN puts the filled 5f levels of plutonium too high and the empty ones too low, so the real gap may be much wider than r²SCAN's, as it was by 1.5 to 2 eV in our tests of three dioxides."], "caution": "Some of these results are doubtful; see the notes after them.", "structure": {"cell": {"a": 6.723, "c": 17.355}, "sites": [["Ra", "3a", 0, 0, 0], ["Pu", "3b", 0, 0, 0.5], ["F", "18h", 0.148, 0.852, 0.5752]], "relaxed_in": "r²SCAN", "starting_structure": "a guess, made by putting other elements into another crystal's structure, with its cell estimated from like compounds, by learned potentials and a fit to DFT's volumes"}, "values": {"magnetic_order": "ferromagnetic", "kind_of_order_is_decided_in_this_method": false, "net_moment_μB_per_formula_unit": 4.0, "magnetisation_T": 0.21, "site_moments_μB": {"Pu": 3.51}, "with_spin_orbit": {"sizes_of_spin_moments_μB": {"Pu": 3.35}, "net_spin_moment_μB_per_formula_unit": 3.84}, "without_it_on_the_same_k_points": {"sizes_of_spin_moments_μB": {"Pu": 3.51}, "net_spin_moment_μB_per_formula_unit": 4.0}, "list_of_orders": [{"order": "parallel spins", "energy_meV_per_magnetic_atom": 0}, {"order": "spins opposed in 2/3 of the Pu–Pu pairs at 6.72 Å and 2/3 at 6.97 Å", "energy_meV_per_magnetic_atom": 0.0}, {"order": "spins opposed in 2/3 of the Pu–Pu pairs at 6.72 Å and 1/3 at 6.97 Å", "energy_meV_per_magnetic_atom": 0.1}, {"order": "spins opposed in none of the Pu–Pu pairs at 6.72 Å and all at 6.97 Å", "energy_meV_per_magnetic_atom": 0.1}]}, "ground_state": {"method": "r²SCAN", "program": "dft", "energy_above_hull_meV_per_atom": 54}, "notes_on_the_results": {"notes": ["By their coarse meshes of k-points, the list's energies can be several meV off.", "The lowest orders that were compared lie within 1 meV per magnetic atom of each other, so in this method the crystal would order only below about 10 K, if at all, unless other pairs of spins couple more strongly.", "The magnetic order is undecided, since the lowest states are too close to rank with confidence. One of them has opposed spins and no net moment, and the values are for another.", "This is the lowest state found from four collinear starts. The list's distances and energies, per Pu, are from rougher runs with fewer k-points, on the structure relaxed from parallel spins. With the full k-points, and relaxed only where that promised a gain, the best other state lies within 0.1 meV per Pu of it."]}}